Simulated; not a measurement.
{"material": "amorphous Ba₂Sc₂O₅ on SiGe₃", "family": "amorphous insulators on silicon, germanium and other cubic channels", "design": {"channel": "SiGe3", "host": "Sc", "guest": "Ba", "share": 0.5, "nitrogen": 0}, "what": "one periodic stack of amorphous Ba₂Sc₂O₅ and SiGe₃(001), with two interfaces", "formula": "Ba26Sc26Ge64O81Si24", "method": "A stack is periodic, with two abrupt interfaces on SiGe₃(001), and has no native oxide, interlayer, hydrogen or fixed charge. The insulator has just enough extra anions to take the electrons of the faces' cut bonds. The channel is an unstrained, ordered cell of eight atoms, and not a random alloy. The insulator was melted and quenched between the faces by the learned potential PET-MAD, with every mass set to 25 u, under restraints that keep the channel whole, its back bonds free of anions, the anions apart and the film unpolarised. Then r²SCAN relaxed it for up to about eight steps at one k-point, with the channel's inner planes held, and lined up the two sides by the potentials at their atoms. The insulator's edges are medians over 6 cells of the glass alone, which PET-MAD quenched and r²SCAN relaxed. They are from PBE0 with 1/ε∞ of exact exchange, in one snapshot of PET-MAD's zero-point and 300 K vibrations. The channel's edges are HSE06's at r²SCAN's lattice, with the valence edge raised as spin–orbit coupling raises r²SCAN's. The code is our DFT code, but for the channel's lattice and spin–orbit shift and the glass's ε∞, which are VASP's.", "check_against_measurements": {"summary": "This method failed its check, against internal photoemission from one group on 12 channels and photoemission from seven groups on silicon. Between channels, a change in the insulator's conduction edge over the channel's valence edge was 0.68 eV off (root mean square), where 0.5 was allowed and predicting no change gives 0.70. A change of insulator was 0.69 eV off for electrons, against 0.64, and 0.87 for holes, against 0.92. Without silica, both were about twice as far off as predicting no change. Against internal photoemission, the conduction edges of insulators other than silica lay 0.5 eV too low on silicon, on average, and 0.5 eV too high on germanium. Barriers for holes were 0.7 eV too high on average, and Al₂O₃'s and HfO₂'s on silicon 0.9 to 2.3 eV too high. Nine of the alloy channels weren't compared, SiGe among them. The channel's gap, which the barrier for electrons subtracts, is unchecked, as are the density, the permittivity and the bonds.", "properties": {}}, "caveats": ["The potential feels no long-range field, and it sets where the ions near the interface end up, and so the interface's dipole. Melting eight pairs again in r²SCAN moved their mean barriers by up to 0.7 eV, and the standard errors leave that out.", "A stack has a gap if r²SCAN gives it over 0.3 eV at its one k-point. The others are averaged in, and the mean is unsound if they are the majority.", "By our own rule, a cell is partly crystallised if its cations' strongest Bragg peak is over half a perfect crystal's. Glassy ones have 0.15 to 0.4 of it, and some lie between.", "The hybrid's gaps of these glasses can miss those of real films by about 2 eV either way. Silica's is 9.9 eV against a measured 8.9 (Afanas'ev and Stesmans, 2000)."], "this_stack": {"electron_barrier_ev": 2.623, "hole_barrier_ev": 1.302, "r2scan_gap_at_one_k_point_ev": 0.042}, "mean_of_all_stacks": {"electron_barrier_ev": 2.012, "hole_barrier_ev": 1.912, "percent_with_a_gap": 70.0}, "partly_crystallised": false, "strongest_bragg_peak_of_the_cations": 0.246, "mean_atom_of_the_channel_faces": {"bonds_to_insulator_anions": 1.812, "bonds_to_insulator_cations": 0.0, "bonds_along_the_face": 0.125, "share_with_under_four_bonds": 0.062}, "largest_force_left_ev_angstrom": 0.236, "quench_ps": 13.8, "structure_from_learned_potential": {"lattice_angstrom": [[11.229, 0.0, 0.0], [0.0, 11.229, 0.0], [0.0, 0.0, 36.19]], "sites_fractional": [["Ge", 0.0422, 0.0298, 0.3864], ["Ge", 0.2446, 0.2501, 0.3848], ["Ge", 0.9918, 0.4832, 0.3869], ["Ge", 0.2692, 0.7708, 0.384], ["Ge", 0.5013, 0.9809, 0.386], ["Ge", 0.776, 0.2649, 0.3951], ["Ge", 0.5326, 0.5215, 0.3927], ["Ge", 0.7465, 0.7511, 0.3904], ["Ge", 0.3826, 0.1259, 0.3497], ["Ge", 0.3801, 0.6163, 0.3503], ["Ge", 0.8782, 0.1269, 0.3513], ["Ge", 0.8707, 0.6257, 0.3504], ["Si", 0.1258, 0.3768, 0.3459], ["Si", 0.1352, 0.8851, 0.3461], ["Si", 0.6395, 0.3784, 0.3532], ["Si", 0.6371, 0.8718, 0.3461], ["Si", 0.2576, 0.0054, 0.3095], ["Si", 0.251, 0.5005, 0.3108], ["Si", 0.7542, 0.0035, 0.3111], ["Si", 0.7514, 0.4993, 0.3113], ["Ge", 0.9998, 0.2504, 0.3101], ["Ge", 0.0022, 0.7527, 0.3121], ["Ge", 0.5086, 0.2572, 0.3131], ["Ge", 0.5013, 0.7496, 0.3108], ["Ge", 0.1264, 0.1236, 0.2715], ["Ge", 0.3736, 0.3764, 0.2715], ["Ge", 0.1264, 0.6236, 0.2715], ["Ge", 0.3736, 0.8764, 0.2715], ["Ge", 0.6264, 0.1236, 0.2715], ["Ge", 0.8736, 0.3764, 0.2715], ["Ge", 0.6264, 0.6236, 0.2715], ["Ge", 0.8736, 0.8764, 0.2715], ["Ge", 0.0014, 0.9986, 0.2318], ["Ge", 0.2486, 0.2514, 0.2318], ["Ge", 0.0014, 0.4986, 0.2318], ["Ge", 0.2486, 0.7514, 0.2318], ["Ge", 0.5014, 0.9986, 0.2318], ["Ge", 0.7486, 0.2514, 0.2318], ["Ge", 0.5014, 0.4986, 0.2318], ["Ge", 0.7486, 0.7514, 0.2318], ["Ge", 0.3736, 0.1236, 0.1931], ["Ge", 0.3736, 0.6236, 0.1931], ["Ge", 0.8736, 0.1236, 0.1931], ["Ge", 0.8736, 0.6236, 0.1931], ["Si", 0.1264, 0.3764, 0.1931], ["Si", 0.1264, 0.8764, 0.1931], ["Si", 0.6264, 0.3764, 0.1931], ["Si", 0.6264, 0.8764, 0.1931], ["Si", 0.2486, 0.9986, 0.1551], ["Si", 0.2486, 0.4986, 0.1551], ["Si", 0.7486, 0.9986, 0.1551], ["Si", 0.7486, 0.4986, 0.1551], ["Ge", 0.0014, 0.2514, 0.1551], ["Ge", 0.0014, 0.7514, 0.1551], ["Ge", 0.5014, 0.2514, 0.1551], ["Ge", 0.5014, 0.7514, 0.1551], ["Ge", 0.1264, 0.1236, 0.1164], ["Ge", 0.3736, 0.3764, 0.1164], ["Ge", 0.1264, 0.6236, 0.1164], ["Ge", 0.3736, 0.8764, 0.1164], ["Ge", 0.6264, 0.1236, 0.1164], ["Ge", 0.8736, 0.3764, 0.1164], ["Ge", 0.6264, 0.6236, 0.1164], ["Ge", 0.8736, 0.8764, 0.1164], ["Ge", 0.9974, 0.0033, 0.0771], ["Ge", 0.2431, 0.2538, 0.0757], ["Ge", 0.999, 0.5019, 0.0739], ["Ge", 0.241, 0.7573, 0.0753], ["Ge", 0.4988, 0.0015, 0.076], ["Ge", 0.7482, 0.2513, 0.0752], ["Ge", 0.4986, 0.5018, 0.0772], ["Ge", 0.751, 0.7492, 0.0771], ["Ge", 0.3653, 0.1218, 0.0377], ["Ge", 0.3626, 0.6208, 0.0393], ["Ge", 0.8654, 0.1147, 0.036], ["Ge", 0.8774, 0.6353, 0.0343], ["Si", 0.1167, 0.3728, 0.0343], ["Si", 0.117, 0.8878, 0.036], ["Si", 0.6293, 0.3859, 0.0385], ["Si", 0.6272, 0.8752, 0.04], ["Si", 0.2225, 0.027, 0.9966], ["Si", 0.2648, 0.4773, 0.9997], ["Si", 0.775, 0.9536, 0.0001], ["Si", 0.7263, 0.532, 0.9996], ["Ge", 0.9998, 0.2251, 0.9946], ["Ge", 0.9516, 0.8141, 0.9974], ["Ge", 0.4855, 0.2681, 0.0041], ["Ge", 0.5058, 0.7391, 0.0041], ["Sc", 0.5412, 0.2606, 0.7662], ["O", 0.4631, 0.2875, 0.6258], ["O", 0.7698, 0.4967, 0.9596], ["O", 0.2822, 0.9663, 0.9618], ["Sc", 0.6952, 0.8484, 0.535], ["Ba", 0.3442, 0.3272, 0.9182], ["Ba", 0.0991, 0.6986, 0.7293], ["O", 0.1, 0.9759, 0.5358], ["O", 0.4849, 0.1104, 0.7431], ["Ba", 0.4066, 0.2376, 0.5549], ["O", 0.0691, 0.5291, 0.4255], ["O", 0.172, 0.0404, 0.7718], ["O", 0.7945, 0.773, 0.4972], ["O", 0.5537, 0.0019, 0.4315], ["O", 0.315, 0.5641, 0.4887], ["Sc", 0.9253, 0.8037, 0.6023], ["O", 0.9783, 0.5426, 0.6843], ["Ba", 0.7936, 0.1217, 0.5705], ["Sc", 0.5498, 0.1043, 0.4792], ["Ba", 0.3415, 0.0381, 0.8148], ["O", 0.2294, 0.5547, 0.6583], ["O", 0.7319, 0.4683, 0.6767], ["O", 0.244, 0.3135, 0.5004], ["O", 0.237, 0.7365, 0.4298], ["O", 0.0047, 0.237, 0.759], ["O", 0.6929, 0.113, 0.6591], ["O", 0.2269, 0.5334, 0.961], ["O", 0.7352, 0.9703, 0.9576], ["O", 0.0409, 0.5235, 0.5027], ["Ba", 0.8948, 0.0276, 0.9101], ["O", 0.5164, 0.695, 0.6585], ["O", 0.4103, 0.266, 0.805], ["O", 0.6736, 0.0129, 0.5096], ["O", 0.5687, 0.9953, 0.8163], ["Sc", 0.5178, 0.2336, 0.8524], ["O", 0.784, 0.8903, 0.5788], ["O", 0.8073, 0.4365, 0.782], ["O", 0.414, 0.0444, 0.5077], ["O", 0.9949, 0.8155, 0.9503], ["Sc", 0.3988, 0.6433, 0.5372], ["Ba", 0.6491, 0.8655, 0.6436], ["O", 0.549, 0.4394, 0.7514], ["O", 0.5267, 0.3836, 0.8804], ["O", 0.9052, 0.2879, 0.5328], ["O", 0.7411, 0.2017, 0.4372], ["Sc", 0.0099, 0.9231, 0.671], ["O", 0.2015, 0.2049, 0.5891], ["O", 0.8826, 0.1768, 0.832], ["O", 0.5264, 0.2263, 0.9596], ["O", 0.6499, 0.2539, 0.8102], ["Sc", 0.5666, 0.9503, 0.7612], ["O", 0.6207, 0.6301, 0.9932], ["Sc", 0.5269, 0.1273, 0.6372], ["O", 0.2675, 0.6579, 0.5714], ["Ba", 0.9745, 0.9859, 0.8019], ["O", 0.9347, 0.072, 0.6982], ["O", 0.8005, 0.9341, 0.853], ["O", 0.0629, 0.7635, 0.6418], ["O", 0.9967, 0.9836, 0.617], ["Ba", 0.6622, 0.4444, 0.4981], ["O", 0.4872, 0.4907, 0.5448], ["Sc", 0.3429, 0.0264, 0.7133], ["Sc", 0.3674, 0.3839, 0.4699], ["O", 0.8909, 0.8038, 0.696], ["Sc", 0.8273, 0.6284, 0.6777], ["Ba", 0.2352, 0.7536, 0.9432], ["Ba", 0.3088, 0.7764, 0.6391], ["Ba", 0.4603, 0.7446, 0.4561], ["O", 0.0173, 0.4424, 0.6064], ["O", 0.8914, 0.3726, 0.4076], ["O", 0.142, 0.1438, 0.4055], ["Ba", 0.4989, 0.6701, 0.7249], ["Sc", 0.1681, 0.8003, 0.5443], ["O", 0.6182, 0.6559, 0.4016], ["Sc", 0.4235, 0.931, 0.5503], ["Sc", 0.9312, 0.6646, 0.5173], ["O", 0.5245, 0.0425, 0.5868], ["O", 0.4089, 0.8836, 0.7435], ["O", 0.0108, 0.719, 0.5637], ["Sc", 0.7875, 0.7974, 0.744], ["O", 0.1283, 0.1299, 0.9837], ["O", 0.555, 0.8218, 0.88], ["O", 0.5008, 0.4972, 0.4393], ["Ba", 0.5059, 0.0004, 0.922], ["Ba", 0.1798, 0.4452, 0.5545], ["O", 0.6771, 0.9227, 0.7169], ["O", 0.31, 0.3262, 0.4206], ["Sc", 0.8821, 0.4186, 0.5684], ["Ba", 0.5916, 0.4938, 0.6177], ["Ba", 0.9363, 0.5906, 0.8129], ["O", 0.2356, 0.198, 0.71], ["O", 0.8109, 0.6903, 0.6269], ["Ba", 0.1991, 0.9694, 0.4726], ["O", 0.7326, 0.2631, 0.7313], ["O", 0.1276, 0.5516, 0.7784], ["Ba", 0.256, 0.3184, 0.6505], ["O", 0.9289, 0.2313, 0.9522], ["O", 0.5321, 0.7801, 0.5454], ["Sc", 0.1535, 0.6192, 0.4676], ["O", 0.9318, 0.7791, 0.7755], ["O", 0.084, 0.7561, 0.4939], ["O", 0.4636, 0.777, 0.9596], ["O", 0.736, 0.6358, 0.728], ["Ba", 0.8717, 0.3072, 0.6594], ["O", 0.5084, 0.2744, 0.4873], ["O", 0.1622, 0.952, 0.6969], ["O", 0.4219, 0.0163, 0.6655], ["Sc", 0.7589, 0.086, 0.7127], ["Ba", 0.0242, 0.3131, 0.4744], ["Sc", 0.1392, 0.0424, 0.5844], ["O", 0.7629, 0.3372, 0.5984], ["Ba", 0.7154, 0.3077, 0.9247], ["Sc", 0.663, 0.8252, 0.8372], ["O", 0.6389, 0.7893, 0.7814], ["Ba", 0.2041, 0.352, 0.7707], ["O", 0.8095, 0.5497, 0.5393], ["O", 0.7777, 0.0619, 0.7716], ["Sc", 0.0937, 0.112, 0.7281], ["Sc", 0.0714, 0.5806, 0.6396], ["Sc", 0.8423, 0.2556, 0.7814], ["O", 0.3687, 0.3775, 0.9915], ["Sc", 0.7234, 0.0898, 0.8311], ["Ba", 0.8051, 0.9565, 0.4527], ["O", 0.0094, 0.9665, 0.4285], ["O", 0.6546, 0.1422, 0.8809], ["O", 0.3858, 0.1493, 0.8793], ["O", 0.7351, 0.6607, 0.8531], ["Ba", 0.6895, 0.7083, 0.9206], ["O", 0.386, 0.8751, 0.3983], ["O", 0.3237, 0.8113, 0.5134], ["Ba", 0.6107, 0.5051, 0.8222], ["O", 0.2743, 0.9189, 0.5822], ["Sc", 0.7156, 0.448, 0.7324]]}, "structure_after_r2scan": {"lattice_angstrom": [[11.229, 0.0, 0.0], [0.0, 11.229, 0.0], [0.0, 0.0, 36.19]], "sites_fractional": [["Ge", 0.0347, 0.0288, 0.3869], ["Ge", 0.2398, 0.2516, 0.3887], ["Ge", 0.9888, 0.4816, 0.3843], ["Ge", 0.2608, 0.771, 0.3857], ["Ge", 0.4972, 0.9741, 0.3877], ["Ge", 0.7751, 0.2646, 0.3937], ["Ge", 0.5282, 0.5142, 0.3942], ["Ge", 0.7411, 0.7434, 0.3918], ["Ge", 0.3797, 0.1262, 0.3518], ["Ge", 0.3748, 0.6155, 0.3516], ["Ge", 0.8753, 0.1252, 0.3497], ["Ge", 0.8682, 0.627, 0.3488], ["Si", 0.1272, 0.3738, 0.3455], ["Si", 0.1309, 0.8851, 0.3462], ["Si", 0.6348, 0.3764, 0.3523], ["Si", 0.6341, 0.8707, 0.3465], ["Si", 0.2566, 0.0051, 0.3107], ["Si", 0.2505, 0.4994, 0.3107], ["Si", 0.7511, 0.0002, 0.3109], ["Si", 0.7493, 0.4984, 0.3114], ["Ge", 0.9997, 0.2495, 0.3102], ["Ge", 0.0012, 0.7529, 0.3116], ["Ge", 0.5052, 0.254, 0.3131], ["Ge", 0.4995, 0.7472, 0.312], ["Ge", 0.1264, 0.1236, 0.2715], ["Ge", 0.3736, 0.3764, 0.2715], ["Ge", 0.1264, 0.6236, 0.2715], ["Ge", 0.3736, 0.8764, 0.2715], ["Ge", 0.6264, 0.1236, 0.2715], ["Ge", 0.8736, 0.3764, 0.2715], ["Ge", 0.6264, 0.6236, 0.2715], ["Ge", 0.8736, 0.8764, 0.2715], ["Ge", 0.0014, 0.9986, 0.2318], ["Ge", 0.2486, 0.2514, 0.2318], ["Ge", 0.0014, 0.4986, 0.2318], ["Ge", 0.2486, 0.7514, 0.2318], ["Ge", 0.5014, 0.9986, 0.2318], ["Ge", 0.7486, 0.2514, 0.2318], ["Ge", 0.5014, 0.4986, 0.2318], ["Ge", 0.7486, 0.7514, 0.2318], ["Ge", 0.3736, 0.1236, 0.1931], ["Ge", 0.3736, 0.6236, 0.1931], ["Ge", 0.8736, 0.1236, 0.1931], ["Ge", 0.8736, 0.6236, 0.1931], ["Si", 0.1264, 0.3764, 0.1931], ["Si", 0.1264, 0.8764, 0.1931], ["Si", 0.6264, 0.3764, 0.1931], ["Si", 0.6264, 0.8764, 0.1931], ["Si", 0.2486, 0.9986, 0.1551], ["Si", 0.2486, 0.4986, 0.1551], ["Si", 0.7486, 0.9986, 0.1551], ["Si", 0.7486, 0.4986, 0.1551], ["Ge", 0.0014, 0.2514, 0.1551], ["Ge", 0.0014, 0.7514, 0.1551], ["Ge", 0.5014, 0.2514, 0.1551], ["Ge", 0.5014, 0.7514, 0.1551], ["Ge", 0.1264, 0.1236, 0.1164], ["Ge", 0.3736, 0.3764, 0.1164], ["Ge", 0.1264, 0.6236, 0.1164], ["Ge", 0.3736, 0.8764, 0.1164], ["Ge", 0.6264, 0.1236, 0.1164], ["Ge", 0.8736, 0.3764, 0.1164], ["Ge", 0.6264, 0.6236, 0.1164], ["Ge", 0.8736, 0.8764, 0.1164], ["Ge", 0.9978, 0.0025, 0.0773], ["Ge", 0.2456, 0.2519, 0.076], ["Ge", 0.9998, 0.4999, 0.0746], ["Ge", 0.2433, 0.7552, 0.0759], ["Ge", 0.5019, 0.999, 0.0765], ["Ge", 0.75, 0.249, 0.0747], ["Ge", 0.5006, 0.4989, 0.0768], ["Ge", 0.7527, 0.7458, 0.0772], ["Ge", 0.3678, 0.1174, 0.0383], ["Ge", 0.3641, 0.6191, 0.0394], ["Ge", 0.8668, 0.1113, 0.0346], ["Ge", 0.8765, 0.6272, 0.0345], ["Si", 0.119, 0.372, 0.0355], ["Si", 0.1184, 0.8837, 0.0377], ["Si", 0.6284, 0.3799, 0.0373], ["Si", 0.6316, 0.8741, 0.0404], ["Si", 0.2244, 0.0192, 0.998], ["Si", 0.2652, 0.4755, 0.9998], ["Si", 0.7804, 0.9437, 0.9987], ["Si", 0.7244, 0.5256, 0.9984], ["Ge", 0.0083, 0.2241, 0.9953], ["Ge", 0.9614, 0.8011, 0.9981], ["Ge", 0.4813, 0.2637, 0.0027], ["Ge", 0.5101, 0.738, 0.0055], ["Sc", 0.4945, 0.2353, 0.7641], ["O", 0.4436, 0.2617, 0.6256], ["O", 0.7592, 0.4873, 0.9577], ["O", 0.2799, 0.9583, 0.9626], ["Sc", 0.671, 0.8193, 0.5355], ["Ba", 0.2836, 0.2913, 0.923], ["Ba", 0.077, 0.7248, 0.7458], ["O", 0.0727, 0.9529, 0.5385], ["O", 0.4438, 0.0754, 0.7452], ["Ba", 0.3784, 0.2115, 0.5556], ["O", 0.0649, 0.5305, 0.422], ["O", 0.1037, 0.9524, 0.7754], ["O", 0.7735, 0.7547, 0.4968], ["O", 0.5523, 0.9902, 0.4327], ["O", 0.2961, 0.5597, 0.4839], ["Sc", 0.8996, 0.766, 0.6041], ["O", 0.9487, 0.4911, 0.6885], ["Ba", 0.771, 0.0889, 0.5717], ["Sc", 0.5245, 0.0754, 0.4831], ["Ba", 0.2907, 0.0256, 0.8094], ["O", 0.2036, 0.4952, 0.6498], ["O", 0.7031, 0.4412, 0.6782], ["O", 0.2268, 0.3034, 0.5041], ["O", 0.2214, 0.7419, 0.4309], ["O", 0.9688, 0.1933, 0.7669], ["O", 0.6642, 0.0786, 0.6615], ["O", 0.223, 0.5268, 0.961], ["O", 0.7332, 0.9584, 0.9571], ["O", 0.0224, 0.5083, 0.5], ["Ba", 0.8364, 0.0873, 0.9059], ["O", 0.483, 0.665, 0.6554], ["O", 0.357, 0.2489, 0.8007], ["O", 0.6529, 0.9878, 0.5123], ["O", 0.5164, 0.9632, 0.818], ["Sc", 0.4559, 0.2258, 0.8499], ["O", 0.7582, 0.8524, 0.5803], ["O", 0.7689, 0.4051, 0.7841], ["O", 0.3871, 0.0154, 0.51], ["O", 0.0181, 0.7802, 0.954], ["Sc", 0.3715, 0.6175, 0.534], ["Ba", 0.6233, 0.8346, 0.6438], ["O", 0.5124, 0.4129, 0.7491], ["O", 0.4544, 0.3763, 0.8773], ["O", 0.8672, 0.2675, 0.5287], ["O", 0.7432, 0.209, 0.4366], ["Sc", 0.9776, 0.8849, 0.6734], ["O", 0.1762, 0.1712, 0.5927], ["O", 0.827, 0.1566, 0.8383], ["O", 0.5071, 0.2185, 0.9573], ["O", 0.595, 0.2284, 0.8091], ["Sc", 0.5212, 0.915, 0.7619], ["O", 0.6246, 0.6298, 0.994], ["Sc", 0.5036, 0.1006, 0.6365], ["O", 0.2446, 0.6307, 0.5697], ["Ba", 0.9198, 0.9528, 0.8145], ["O", 0.8995, 0.0322, 0.7018], ["O", 0.7285, 0.9171, 0.8606], ["O", 0.0293, 0.7187, 0.6454], ["O", 0.9706, 0.9422, 0.6194], ["Ba", 0.6661, 0.3921, 0.492], ["O", 0.4394, 0.4504, 0.5316], ["Sc", 0.3041, 0.9967, 0.7119], ["Sc", 0.3592, 0.3818, 0.4797], ["O", 0.8714, 0.7672, 0.7045], ["Sc", 0.8084, 0.5975, 0.6831], ["Ba", 0.2491, 0.742, 0.9389], ["Ba", 0.2713, 0.7268, 0.6373], ["Ba", 0.4477, 0.7294, 0.4585], ["O", 0.9734, 0.413, 0.6069], ["O", 0.8888, 0.3735, 0.4043], ["O", 0.1314, 0.144, 0.4053], ["Ba", 0.4703, 0.64, 0.7227], ["Sc", 0.1407, 0.7758, 0.5451], ["O", 0.6128, 0.6499, 0.4013], ["Sc", 0.3971, 0.8994, 0.5523], ["Sc", 0.9069, 0.6408, 0.5169], ["O", 0.5024, 0.0055, 0.588], ["O", 0.3682, 0.8481, 0.7409], ["O", 0.9876, 0.6876, 0.5643], ["Sc", 0.7503, 0.766, 0.7486], ["O", 0.1429, 0.1342, 0.9867], ["O", 0.495, 0.7897, 0.8818], ["O", 0.5025, 0.4844, 0.4403], ["Ba", 0.481, 0.9931, 0.919], ["Ba", 0.1476, 0.4264, 0.5599], ["O", 0.6424, 0.8891, 0.7202], ["O", 0.2969, 0.3262, 0.4254], ["Sc", 0.8453, 0.3896, 0.5678], ["Ba", 0.5671, 0.4633, 0.6206], ["Ba", 0.8903, 0.5601, 0.8177], ["O", 0.1964, 0.1519, 0.721], ["O", 0.7835, 0.6634, 0.6329], ["Ba", 0.1766, 0.9521, 0.4759], ["O", 0.698, 0.2311, 0.7329], ["O", 0.0898, 0.5408, 0.788], ["Ba", 0.2378, 0.2636, 0.6544], ["O", 0.9534, 0.2354, 0.951], ["O", 0.5066, 0.7499, 0.5421], ["Sc", 0.1334, 0.6131, 0.4671], ["O", 0.8825, 0.7539, 0.7848], ["O", 0.0545, 0.7439, 0.494], ["O", 0.4706, 0.7782, 0.9612], ["O", 0.7036, 0.6043, 0.731], ["Ba", 0.8403, 0.2779, 0.6606], ["O", 0.4942, 0.2438, 0.4888], ["O", 0.1294, 0.9196, 0.6983], ["O", 0.3772, 0.0176, 0.6642], ["Sc", 0.7244, 0.0538, 0.7154], ["Ba", 0.0158, 0.3005, 0.4745], ["Sc", 0.1141, 0.009, 0.588], ["O", 0.7292, 0.3037, 0.598], ["Ba", 0.6397, 0.3468, 0.915], ["Sc", 0.6037, 0.8024, 0.8394], ["O", 0.5918, 0.7546, 0.7837], ["Ba", 0.1504, 0.339, 0.7685], ["O", 0.7837, 0.5251, 0.538], ["O", 0.7366, 0.0352, 0.7768], ["Sc", 0.049, 0.0633, 0.7349], ["Sc", 0.0377, 0.5343, 0.6438], ["Sc", 0.8, 0.2233, 0.7843], ["O", 0.3663, 0.3739, 0.9915], ["Sc", 0.6618, 0.0681, 0.8319], ["Ba", 0.7978, 0.9465, 0.4585], ["O", 0.994, 0.9655, 0.428], ["O", 0.6029, 0.1483, 0.8809], ["O", 0.334, 0.1316, 0.8772], ["O", 0.6865, 0.6353, 0.8558], ["Ba", 0.6781, 0.7222, 0.9214], ["O", 0.382, 0.8694, 0.3987], ["O", 0.2946, 0.788, 0.5139], ["Ba", 0.5568, 0.4963, 0.818], ["O", 0.2467, 0.8852, 0.584], ["Sc", 0.6834, 0.4163, 0.7335]]}, "definitions": "The barrier for holes is the channel's valence edge less the insulator's, and that for electrons is the insulator's conduction edge less the channel's. By our own rule, the glass's valence edge passes over one filled level for every 20 anions, which in oxides usually puts it 0.2 to 0.7 eV under the highest, and with nitrogen can put it further. Its conduction edge passes over up to as many empty levels that are spread over fewer than ten atoms.", "run_times": ["r²SCAN and HSE06 on the channel's crystal in our DFT code (8 atoms): 227 s on 16 vCPUs (AMD EPYC).", "melt, quench and vibrations of the glass with PET-MAD, 6 runs (99 atoms): 822 to 1,920 s each on 4 vCPUs (AMD EPYC, Intel Xeon).", "r²SCAN relaxation of the glass in our DFT code, 6 runs (99 atoms): 348 to 1,163 s each on 16 vCPUs (Intel Xeon).", "levels of the glass in our DFT code, once with HSE06 and twice with dielectric-dependent PBE0, 6 runs (99 atoms): 363 to 711 s each on 16 vCPUs (AMD EPYC, Intel Xeon).", "melt and quench of the insulator on the channel with PET-MAD, 10 runs (221 atoms): 769 to 3,725 s each on 16 vCPUs (AMD EPYC).", "r²SCAN relaxation of the stack in our DFT code, 10 runs (221 atoms): 287 to 853 s each on 16 vCPUs (AMD EPYC, Intel Xeon)."]}